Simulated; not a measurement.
{"formula": "CoSb2O6", "space_group": "P4_2/mnm", "property": "sound speeds, the Debye temperature, and rough estimates of the thermal conductivity", "method": {"name": "Christoffel's equation for sound, starting from the crystal as relaxed in revPBE+D3", "program": "dft", "in_general": "The elastic constants, from strained cells in the ground state's own method, give the speeds and the Debye temperature. Cahill's model gives the conductivity of a glass, and Slack's formula a rough one for the crystal, with no scattering calculated and the anharmonicity guessed from Poisson's ratio. In our test on 51 measured crystals, with r²SCAN's elastic constants, Slack's was typically off by a factor of 2.6, either way. The ground state's own program gives the stresses. Our own scripts fit the elastic constants to them, and apply the published formulas.", "caveats": ["The ground state's runs didn't search the filling of the open d or f shell, so a state of lower energy, perhaps with a gap, may have been missed."]}, "caution": "Some of these results are doubtful; see the notes after them.", "structure": {"cell": {"a": 4.692, "c": 9.49}, "sites": [["Co", "2a", 0, 0, 0], ["Sb", "4e", 0, 0, 0.3329], ["O", "4f", 0.3071, 0.3071, 0], ["O", "8j", 0.3031, 0.3031, 0.3288]], "relaxed_in": "revPBE+D3", "starting_structure": "a measured one from the Crystallography Open Database"}, "values": {"longitudinal_sound_speed_of_a_polycrystal_in_km/s": null, "shear_sound_speed_of_a_polycrystal_in_km/s": null, "Debye_mean_of_the_sound_speeds_in_km/s": null, "highest_sound_speed_in_any_direction_in_km/s": null, "lowest_sound_speed_in_any_direction_in_km/s": null, "acoustic_impedance_of_a_polycrystal_in_MRayl": null, "Debye_temperature_from_the_elastic_constants_in_K": null, "least_lattice_thermal_conductivity_at_300_K_by_Cahill's_model_in_W/(m_K)": null, "lattice_thermal_conductivity_at_300_K_by_Slack's_formula_in_W/(m_K)": null}, "notes_on_the_results": {"notes": ["Sound, from the elastic constants by the DFT code's revPBE+D3: not settled. The energy jumps in a strained cell, as it does where the electrons end in another state, so the stresses give no reliable elastic constants."], "on_the_method": {"caveats": ["D3's coefficients change steeply with this crystal's size, which may have given it a false cell, energy, modulus or magnetic order."]}}, "run_times": {"this_calculation": ["revPBE+D3 relaxation in a fixed cell for the elastic constants, 7 runs (36 atoms, 432 k-points, spin-polarised): from 4.4 min (4 steps) to 46 min (13 steps) on 16 vCPUs, summing to 3.1 h.", "revPBE+D3 single point for the elastic constants (36 atoms, 432 k-points, spin-polarised): 3.3 min on 16 vCPUs (Intel Xeon).", "Together these used 50 vCPU-hours."]}}